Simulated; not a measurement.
{"formula": "Sc2HfN2", "space_group": "R-3m", "property": "plasma frequency and Fermi velocity", "method": {"name": "r²SCAN", "program": "The DFT code and BoltzTraP2 26.3.1", "known_error": "In our tests on 28 metals, its plasma frequencies missed the measured ones by 13% in the median and were mostly too high, most of all in the magnets Fe and FeSn, at 1.7 and 2.6 times the measured."}, "notes": ["BoltzTraP2 interpolated the bands from 319 irreducible k-points. The sums over the Fermi surface are at 300 K, without spin–orbit coupling. The plasma frequency is Drude's, unscreened. All electrons are taken to have one mean free path λ, which isn't calculated. Correlations that make electrons heavier are left out.", "These are the figures of the magnetic order that is given, and can change much with that order."], "caution": "The crystal's structure or ground state is in some doubt; see the notes after the results.", "structure": {"cell": {"a": 3.211, "c": 23.782}, "sites": [["Sc", "6c", 0, 0, 0.2274], ["Hf", "3a", 0, 0, 0], ["N", "6c", 0, 0, 0.3877]], "relaxed_in": "r²SCAN", "starting_structure": "a calculated one from the Alexandria database"}, "values": {"plasma_frequency_eV": 2.29, "rms_fermi_velocity_1e5_m_per_s": 2.65, "resistivity_times_mean_free_path_1e-16_ohm_m2": 28.4, "lowest_plasma_frequency_eV": 1.58, "highest_plasma_frequency_eV": 2.57, "resistivity_times_mean_free_path_along_best_axis_1e-16_ohm_m2": 24.8, "resistivity_times_mean_free_path_along_worst_axis_1e-16_ohm_m2": 40.3}, "ground_state": {"method": "r²SCAN", "program": "dft", "energy_above_hull_meV_per_atom": 81, "magnetic_order": "antiferromagnetic"}, "notes_on_the_results": {"notes": ["The plasma frequency is 2.57 eV in the ab plane and 1.58 along c, with a root mean square of 2.29.", "The resistivity times λ is 24.8 × 10⁻¹⁶ Ω m² in the ab plane and 40.3 along c, with a harmonic mean of 28.4.", "The remaining notes are on the crystal's structure and ground state.", "Only some starts reach its moments, and DFT often gives such a metal moments that the real one lacks, so this one's may not be real."]}, "run_times": {"this_property": ["r²SCAN single point with band energies (5 atoms, 1,350 k-points, bands at 112 k-points, spin-polarised): 35 s on 4 vCPUs (AMD EPYC).", "r²SCAN single point with band energies, 2 runs (5 atoms, 1,350 k-points, spin-polarised): 17 s (bands at 320 k-points) and 18 s (bands at 319 k-points) on 16 vCPUs (AMD EPYC).", "BoltzTraP2, band interpolation and Boltzmann transport, 2 runs (5 atoms, 4 bands): 4 s (112 irreducible k-points) and 5 s (319 irreducible k-points) on 4 vCPUs (AMD EPYC).", "Together these used 12 vCPU-minutes."]}}